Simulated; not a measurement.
{"formula": "BaCa2Pd", "space_group": "Cmcm", "property": "plasma frequency and Fermi velocity", "method": {"name": "r²SCAN", "program": "The DFT code and BoltzTraP2 26.3.1", "known_error": "In our tests on 28 metals, its plasma frequencies missed the measured ones by 13% in the median and were mostly too high, most of all in the magnets Fe and FeSn, at 1.7 and 2.6 times the measured."}, "notes": ["BoltzTraP2 interpolated the bands from 2247 irreducible k-points. The sums over the Fermi surface are at 300 K, without spin–orbit coupling. The plasma frequency is Drude's, unscreened. All electrons are taken to have one mean free path λ, which isn't calculated. Correlations that make electrons heavier are left out."], "structure": {"cell": {"a": 4.253, "b": 13.734, "c": 9.931}, "sites": [["Ba", "4c", 0, 0.0761, 0.25], ["Ca", "8f", 0, 0.3438, 0.0716], ["Pd", "4c", 0, 0.7529, 0.25]], "relaxed_in": "r²SCAN", "starting_structure": "a calculated one from the Alexandria database"}, "values": {"plasma_frequency_eV": 2.21, "rms_fermi_velocity_1e5_m_per_s": 3.81, "resistivity_times_mean_free_path_1e-16_ohm_m2": 40.6, "lowest_plasma_frequency_eV": 2.11, "highest_plasma_frequency_eV": 2.31, "resistivity_times_mean_free_path_along_best_axis_1e-16_ohm_m2": 35.4, "resistivity_times_mean_free_path_along_worst_axis_1e-16_ohm_m2": 45.1}, "ground_state": {"method": "r²SCAN", "program": "dft", "energy_above_hull_meV_per_atom": 39, "magnetic_order": "none"}, "notes_on_the_results": {"notes": ["The plasma frequency is 2.31 eV along b, 2.21 along a and 2.11 along c, with a root mean square of 2.21. On their own k-mesh, these sums have 0.47 states per eV and atom at the Fermi level.", "The resistivity times λ is 35.4 × 10⁻¹⁶ Ω m² along b, 42.5 along a and 45.1 along c, with a harmonic mean of 40.6."]}, "run_times": {"this_property": ["r²SCAN single point with band energies (8 atoms, 162 k-points, bands at 66 k-points): 27 s on 4 vCPUs (AMD EPYC).", "r²SCAN single point with band energies, 9 runs (8 atoms, 162 k-points): from 12 s (bands at 344 k-points) to 37 s (bands at 1,124 k-points) on 16 vCPUs (AMD EPYC), summing to 2.8 min.", "BoltzTraP2, band interpolation and Boltzmann transport, 5 runs (8 atoms, 5 bands): from 2 s (66 irreducible k-points) to 28 s (2,247 irreducible k-points) on 4 vCPUs (AMD EPYC), summing to 42 s.", "Together these used 49 vCPU-minutes."]}}